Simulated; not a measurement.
{"formula": "Mg3Sb2", "space_group": "C2/m", "property": "electric field gradients and quadrupole couplings", "method": {"name": "r²SCAN+rVV10", "program": "dft", "known_error": "In our tests on 74 crystals, 83 quadrupole couplings of various elements lay typically 10% from the measured ones, and within 25% four times in five, though small ones can be far off."}, "notes": ["The gradients are for atoms at rest. Vzz is the tensor's principal value of largest size. A coupling is the size of eQVzz/h, for the isotope's tabulated quadrupole moment Q (Stone, IAEA, INDC(NDS)-0833, 2021). A site's number counts its element's sites in the structure's order.", "Spin–orbit coupling is left out, which can move the gradients at and beside Sb. In our tests it moved some heavy elements' by next to nothing, and Bi's in Bi₂Se₃ by over half.", "The remaining notes are on the crystal's structure and ground state.", "Without spin–orbit coupling, a narrow gap in r²SCAN+rVV10 of a compound of Sb, Te, Hg or Tl can be too wide as well as too narrow.", "With spin–orbit coupling a gap in r²SCAN+rVV10 is usually too narrow, so it needn't be nearer the real one than the gap without."], "caution": "The crystal's structure or ground state is in some doubt; see the notes after the results.", "values": {"sites": {"Mg1": {"Vzz_1e21_V_per_m2": 1.4, "asymmetry": 0.08, "isotope": "25Mg", "quadrupole_coupling_size_MHz": 6.72, "highest_NQR_line_MHz": 2.01}, "Mg2": {"Vzz_1e21_V_per_m2": 0.84, "asymmetry": 0.24, "isotope": "25Mg", "quadrupole_coupling_size_MHz": 4.03, "highest_NQR_line_MHz": 1.2}, "Mg3": {"Vzz_1e21_V_per_m2": 1.91, "asymmetry": 0.61, "isotope": "25Mg", "quadrupole_coupling_size_MHz": 9.19, "highest_NQR_line_MHz": 2.59}, "Mg4": {"Vzz_1e21_V_per_m2": -0.75, "asymmetry": 0.22, "isotope": "25Mg", "quadrupole_coupling_size_MHz": 3.61, "highest_NQR_line_MHz": 1.07}, "Mg5": {"Vzz_1e21_V_per_m2": 0.174, "asymmetry": 0.45, "isotope": "25Mg", "quadrupole_coupling_size_MHz": 0.838, "highest_NQR_line_MHz": 0.242}, "Sb1": {"Vzz_1e21_V_per_m2": 3.07, "asymmetry": 0.33, "Vzz_axis": "along a", "isotope": "121Sb", "quadrupole_coupling_size_MHz": 40.4, "highest_NQR_line_MHz": 11.9}, "Sb2": {"Vzz_1e21_V_per_m2": -1.4, "asymmetry": 0.79, "Vzz_axis": "along b", "isotope": "121Sb", "quadrupole_coupling_size_MHz": 18.3, "highest_NQR_line_MHz": 5.02}, "Sb3": {"Vzz_1e21_V_per_m2": -1.94, "asymmetry": 0.16, "Vzz_axis": "towards a neighbouring Mg", "isotope": "121Sb", "quadrupole_coupling_size_MHz": 25.5, "highest_NQR_line_MHz": 7.59}}}, "structure": {"cell": {"a": 17.412, "b": 4.432, "c": 10.698, "beta": 101.38}, "sites": [["Mg", "2a", 0, 0, 0], ["Mg", "4i", 0.0298, 0, 0.6622], ["Mg", "4i", 0.2894, 0, 0.3869], ["Mg", "4i", 0.3203, 0, 0.0219], ["Mg", "4i", 0.3742, 0, 0.7173], ["Sb", "4i", 0.132, 0, 0.4841], ["Sb", "4i", 0.1899, 0, 0.1462], ["Sb", "4i", 0.4657, 0, 0.1761]], "relaxed_in": "r²SCAN+rVV10", "starting_structure": "a calculated one from the Alexandria database"}, "ground_state": {"method": "r²SCAN+rVV10", "program": "dft", "energy_above_hull_meV_per_atom": 33, "magnetic_order": "none"}, "notes_on_the_results": {"notes": ["By Löwdin's projections, Sb1's p orbital along the axis of Vzz holds 1.66 electrons, and the two across it 1.66 each on average; Sb2's p orbital along the axis of Vzz holds 1.67 electrons, and the two across it 1.65 each on average; Sb3's p orbital along the axis of Vzz holds 1.67 electrons, and the two across it 1.67 each on average. These counts move charge from anions to cations, so they compare only between sites with like neighbours, and to about 0.03 electron. In our tests an imbalance of under 0.2 electron followed the gradient poorly.", "The remaining notes are on the crystal's structure and ground state.", "The crystal lies 33 meV per atom above another structure of this formula, one from the Materials Project in space group Ia-3.", "Another structure of this formula, a measured one (COD 1539534) in space group P-3m1, lies 26 meV per atom below the crystal."]}, "run_times": {"this_property": ["r²SCAN+rVV10 single point with electric field gradients (15 atoms, 108 k-points): 12 s on 16 vCPUs (AMD EPYC).", "r²SCAN+rVV10 single point (15 atoms, 108 k-points): 19 s on 16 vCPUs (AMD EPYC).", "Together these used 8.3 vCPU-minutes."]}}